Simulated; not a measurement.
{"formula": "C5H13NO", "space_group": "P2_12_12_1", "property": "Bader charges", "method": {"name": "r²SCAN+rVV10, with Bader's analysis of the density", "program": "our DFT code", "known_error": "In our tests on over 100 crystals, our DFT code's and VASP's mean charges of an element differed by 0.01 e in the median, and by about 0.3 e at most, in perchlorates, where our DFT code's match a calculation with all the electrons."}, "notes": ["Sites are numbered by element in the order of the structure's list, and are given only where an element's atoms differ by 0.05 e or more.", "A Bader charge is not an oxidation state: in a salt it's usually smaller, and in an alloy it also counts how the atoms share the space.", "Our own script averages the atoms' charges, and gives any maximum of the density on a bond between two like atoms of a non-metal or metalloid to those atoms.", "The remaining notes are on the crystal's structure and ground state.", "In a crystal of molecules, the gap in r²SCAN+rVV10 was typically 35 to 45% narrower than by G₀W₀ in our tests."], "values": {"mean_charges_e": {"C": 0.19, "H": 0.11, "O": -1.21, "N": -1.15}, "charges_of_unlike_sites_e": {"C1": 0.54, "C2": 0.06, "C3": -0.02, "C4": -0.02, "C5": 0.37, "H1": -0.02, "H2": -0.01, "H3": 0.0, "H4": -0.01, "H5": 0.0, "H6": 0.62, "H7": 0.44, "H8": 0.0, "H9": 0.01, "H10": 0.0, "H11": 0.0, "H12": 0.39, "H13": 0.02}, "mean_basin_volumes_Å3": {"C": 8.0, "H": 6.0, "O": 16.2, "N": 14.1}}, "structure": {"cell": {"a": 4.688, "b": 8.506, "c": 14.836}, "sites": [["C", "4a", 0.1427, 0.245, 0.3512], ["C", "4a", 0.1549, 0.5284, 0.4021], ["C", "4a", 0.2233, 0.3086, 0.8833], ["C", "4a", 0.2161, 0.4839, 0.4999], ["C", "4a", 0.226, 0.5937, 0.8359], ["H", "4a", -0.0058, 0.6035, 0.8478], ["H", "4a", 0.0081, 0.8097, 0.6066], ["H", "4a", 0.0536, 0.5256, 0.0108], ["H", "4a", 0.0771, 0.0325, 0.1084], ["H", "4a", 0.0912, 0.7549, 0.1534], ["H", "4a", 0.084, 0.0592, 0.275], ["H", "4a", 0.1173, 0.4755, 0.7208], ["H", "4a", 0.1192, 0.3726, 0.5199], ["H", "4a", 0.1356, 0.5742, 0.5455], ["H", "4a", 0.1942, 0.2049, 0.4193], ["H", "4a", 0.1851, 0.7782, 0.4294], ["H", "4a", 0.2314, 0.3544, 0.204], ["H", "4a", 0.2636, 0.2692, 0.8145], ["O", "4a", 0.2437, 0.1364, 0.2865], ["N", "4a", 0.2197, 0.4537, 0.2421]], "relaxed_in": "r²SCAN+rVV10", "starting_structure": "a measured one from the Crystallography Open Database"}, "ground_state": {"method": "r²SCAN+rVV10", "program": "our DFT code", "energy_above_hull_meV_per_atom": 81, "magnetic_order": "none"}, "notes_on_the_results": {"notes": ["The remaining notes are on the crystal's structure and ground state.", "Its volume ends 8% smaller than in the measured structure from which it began. The calculation leaves out thermal and zero-point expansion.", "Another structure of this formula, a measured one (COD 2208367) in space group P2_1/c, made of separate C₅H₁₁N and H₂O groups, lies 19 meV per atom below the crystal."]}, "run_times": {"this_property": ["Our DFT code, r²SCAN+rVV10 single point with Bader charges (80 atoms, 72 k-points): 34 s on 16 vCPUs (AMD EPYC)."]}}